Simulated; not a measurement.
{"formula": "BiPO4", "space_group": "P2_1/c", "property": "point defect", "of": {"defect": "Sn on Bi's site"}, "method": {"name": "r²SCAN supercell at one k-point, searched from several starting structures in PBEsol, relaxed in VASP, given its energies by single points in our DFT code, corrected for its size, and set against HSE06's band edges", "program": "VASP 6.6.1 for the supercells' structures, with our DFT code for their energies, our DFT code for the band edges and the permittivity, and pydefect 0.10.1 for the correction", "known_error": "Twenty donors' levels were 0.15 eV from measured ones on average, but the seven deeper than 0.1 eV were 0.4 off and the worst 1.4; formation energies were 0.5 eV off for Schottky and Frenkel pairs, nearly all in halides, and a like calculation of neutral oxygen vacancies was 0.8 eV off. All those tests but the oxygen vacancies' had VASP's energies for the supercells, and not our DFT code's. The cells weren't relaxed again in our DFT code, which would usually change the energies only slightly. A capture's relaxation and emission peak are more sensitive to that."}, "notes": ["Charges from +1 to −1 were calculated, in a supercell of 72 atoms whose images lie 9.5 Å apart. There, at one mean-value k-point, away from Γ, VASP relaxed nine defect structures with PBEsol, and then, with r²SCAN, the best at each charge that the defect held. A relaxation stops, often at its first step in the second functional, once it is predicted to gain under 4 meV more in the first or 8 meV in the second, and that gain is counted. One that runs out of steps may have up to 50 meV left. The size correction (after Kumagai and Oba) uses a static permittivity of 21 to 72 by axis.", "Only the nearest neighbours are listed, so longer bonds may be left out. In such a compound of Bi, HSE06's gap may be too wide as well as too narrow, and the levels' depths err with it. The edges' error also passes into the formation energies of charged states, and of those with a shallow or localised carrier.", "The remaining notes are on the crystal's structure and ground state.", "With spin–orbit coupling a gap in r²SCAN is usually too narrow, so it needn't be nearer the real one than the gap without."], "values": {"host_band_gap_eV": 5.33, "stable_charges": [1, -1], "transition_levels": [{"charges": "+1/-1", "above_valence_band_eV": 2.54, "below_conduction_band_eV": 2.78}], "formation_energy_with_fermi_level_at_valence_band_top_eV": {"+1": -1.35, "0": 1.47, "-1": 3.74}, "formation_energy_with_fermi_level_in_mid_gap_eV": 1.07, "growth_for_these_energies": {"favours_the_defect": "most", "chemical_potentials_from_elements_at_0_K_eV": {"Sn": -0.3, "Bi": -0.03}, "in_equilibrium_with": ["solid SnPO₄ (structure by analogy)"]}, "capture_of_a_carrier": {"charge_before": 0, "captures": "electron", "zero_phonon_line_eV": 3.07, "relaxation_energy_eV": 1.48, "mean_phonon_energy_meV": 61, "huang_rhys_factor": 24.2, "classical_barrier_to_nonradiative_capture_eV": 0.42, "emission_peak_if_radiative_eV": 1.58, "emission_width_at_300_K_eV": 0.78}}, "structure": {"cell": {"a": 6.486, "b": 6.966, "c": 8.172, "beta": 126.43}, "sites": [["Bi", "4e", 0.1979, 0.1429, 0.2858], ["P", "4e", 0.315, 0.6623, 0.2018], ["O", "4e", 0.1418, 0.6577, 0.6233], ["O", "4e", 0.1814, 0.5067, 0.2393], ["O", "4e", 0.3542, 0.6014, 0.0376], ["O", "4e", 0.4072, 0.2042, 0.1155]], "relaxed_in": "r²SCAN", "starting_structure": "a calculated one from the Materials Project"}, "ground_state": {"method": "r²SCAN", "program": "our DFT code", "energy_above_hull_meV_per_atom": 0, "magnetic_order": "none"}, "notes_on_the_results": {"notes": ["Aligned by the mean electrostatic potential, HSE06's valence-band top lies 0.70 eV below r²SCAN's, and its conduction-band bottom 0.23 eV above r²SCAN's, whose gap is 4.40 eV with the supercell's settings. These values leave out spin–orbit coupling, which narrows the ground state's gap by 0.70 eV. Unless it is said below, a deep level stays put while those edges move, so its depth changes by that edge's shift.", "The formation energies and levels are from single points in our DFT code with r²SCAN, at the same k-point, on the structures that VASP relaxed: the perfect cell's and the defect's at charges of +1, 0 and −1. The elements' energies are our DFT code's too, as the chemical potentials are. The structures, the spins, the orbitals that decide which states count and the relaxation that follows a capture are VASP's. So are r²SCAN's own gap and band edges above, and the energy by which the perfect crystal traps a carrier, which therefore compares only roughly with the energies here.", "The level (+1/−1) takes more than one electron at once (negative U), and there the charge 0 lies 0.28 eV higher.", "At a charge of −1, it has 8 O at 2.42 to 2.82 Å, where Bi had 8 O at 2.37 to 2.70 Å. At a charge of +1, it has 8 O at 2.11 to 2.78 Å, where Bi had 8 O at 2.37 to 2.70 Å.", "At a charge of 0 the defect can capture an electron from the conduction-band bottom, which frees 3.07 eV. The atoms then move, by 4.3 amu^½ Å in mass-weighted distance, and give 1.48 eV to phonons, so the emission peaks at 1.58 eV. Of that relaxation, 0.47 eV is the correction for the cell's size, mostly for the ions' polarisation beyond it. The motion and its forces are only those within the cell. By the forces that set off that motion, the phonons' mean energy is 61 meV, and so the Huang–Rhys factor is 24. That makes the band 0.71 eV wide at half its height in the cold, and 0.78 eV at 300 K. The two states' parabolas cross 0.42 eV up, which is the classical barrier to capture without light. Any error in HSE06's gap passes into these energies. This capture is at the level (0/−1), 2.26 eV above the valence-band top and 3.07 eV below the conduction-band bottom. That isn't among the levels above, since the state at a charge of 0 misses being stable by 0.28 eV where it comes nearest. In that state, with one unpaired electron and 52% of the atoms' spin on one Sn, it has 8 O at 2.20 to 2.86 Å, where Bi had 8 O at 2.37 to 2.70 Å. Stiff modes rule the phonons' mean energy, so the Huang–Rhys factor is a lower bound. The electron is taken from its band's edge, though by this method it first traps itself in this crystal, by 0.56 eV, which would lower the zero-phonon line by as much. In our tests in GaN, this method's emission peaks were 0.15 to 0.9 eV too low.", "O₂ is taken as no richer than at 1000 K and 1 bar, and all else is at 0 K. With the Fermi level less than 1.35 eV above the valence-band top, or less than 1.59 eV below the conduction-band bottom, its energy is below zero, so it would form until it had pushed the Fermi level back.", "The remaining notes are on the crystal's structure and ground state.", "Without spin–orbit coupling, a wide gap in r²SCAN of an oxide of Bi is typically within about 10% of the measured edge of absorption."]}, "run_times": {"this_property": ["Our DFT code, r²SCAN single point, 5 runs: from 11 s (24 atoms, 36 k-points) to 55 s (72 atoms, 1 k-point, spin-polarised) on 4 vCPUs, summing to 2.6 min.", "Our DFT code, HSE06 single point with band energies (24 atoms, 3×3×3 k-mesh, bands at 4 k-points): 81 s on 16 vCPUs (Intel Xeon).", "Our DFT code, r²SCAN single point with band energies (24 atoms, 72 k-points, bands at 4 k-points): 9 s on 16 vCPUs (Intel Xeon).", "Our DFT code, r²SCAN DFPT Γ-point phonons, permittivity and Born charges with their ground state (24 atoms, 36 k-points, further k-points of its own for the field's response): 58 s on 16 vCPUs (AMD EPYC).", "pydefect, finite-size charge corrections, 10 runs: 2 to 4 s each on 4 vCPUs, summing to 24 s.", "Its runs, timed or not, include those on the perfect crystal, and any on an element, but not those behind its hull of competing phases."]}}